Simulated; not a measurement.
{"material": "amorphous SiO₂/largely crystalline HfO₂ with an oxide layer of 50% Bi and 50% Rb", "family": "dipole layers between amorphous silica and largely crystalline hafnia", "design": {"dopant": "Rb", "codopant": "Bi", "share": 50}, "added_cations_1e14_per_cm2": {"Bi": 3.63, "Rb": 3.63}, "method": "Learned potentials made this structure. NEP89 quenched the two films, and PET-MAD relaxed them, and then, with every mass set to 25 u, melted the middle of the stack at 5000 K, held it at 3200 K for 4.5 ps, cooled it to 1400 K in 9 ps and then to 100 K, and relaxed it. r²SCAN at 500 eV (PAW, Γ point, dipole correction) then relaxed it for up to 12 steps, towards 0.12 eV/Å. Atoms tagged 0 stayed where the potentials put them, and those tagged 2 moved as one body. The undoped stacks' and crystalline oxides' values were calculated beforehand in the DFT code, with the same PAW files. A threshold shift is the vacuum step of a blank, which is the same stack with a layer of HfO₂, less this stack's.", "check_against_measurements": "This method missed its check: for six elements, differences between mean shifts were 0.32 V off, where 0.25 was allowed and predicting no change gives 0.44. That supports a large change's direction, and not its size. The other quantities are unchecked. No measured shift was compared for Bi. No measured shift was compared for Rb.", "limits": "There is no silicon channel, gate metal or fixed charge, and the layer was put at the interface by hand. The potentials have no explicit long-range electrostatics. PET-MAD's energies favour large dipoles more than r²SCAN's do, so it probably exaggerates differences between layers. The slab's free faces can set its gap. The melt's height is fixed by an assumed volume for each oxide, which the added thickness mostly repeats.", "note": "This is one small glass. Its step scatters from glass to glass by 0.6 to 1.2 V, depending on the layer, so only the mean of many is a prediction. A state's shares are as the DFT code divides it among the atoms, and another division would give other shares.", "zero_of_the_shifts": "The blank only adds HfO₂ to HfO₂, which should shift nothing, yet its vacuum step lies 0.26 ± 0.05 V from that of the stack with no layer, for an unknown cause. So the zero of these shifts is unsure by about that much, and those from the blank were mostly more negative than the measured ones.", "threshold_shift_of_all_cells_V": {"mean": -1.422, "standard_error": 0.084, "cells": 125, "mean_from_the_stack_with_no_layer": -1.171}, "r2SCAN": {"vacuum_step_hafnia_less_silica_eV": -0.402, "slab_gap_eV": 3.719, "highest_filled_state_shares": {"Si": 0.01, "O": 0.87, "Hf": 0.04, "Rb": 0.0, "Bi": 0.08}, "lowest_empty_state_shares": {"Si": 0.03, "O": 0.46, "Hf": 0.06, "Rb": 0.06, "Bi": 0.39}, "threshold_shift_V": -1.292, "largest_force_left_eV_per_angstrom": 0.099, "dopants": {"Bi": {"effective_coordination_number": 3.94, "oxygen_bond_angstrom": 2.224, "share_of_its_oxygens_on_Si": 0.38, "share_of_its_oxygens_on_Hf": 0.46}, "Rb": {"effective_coordination_number": 5.66, "oxygen_bond_angstrom": 3.013, "share_of_its_oxygens_on_Si": 0.62, "share_of_its_oxygens_on_Hf": 0.38}}, "Si_O_Si_bridges": 45, "oxygens_on_one_Si": 6, "O_O_bonds": 0}, "structure_from_the_learned_potentials": {"cell_angstrom": [10.5, 10.5, 30.0], "elements": "Si O O O O O Si O O O O O Si Si O Si O O O Si O O O Si O Si Si Si O O Si Si O Si Si Si O O O Si Si O Si O O Si O O O O O Si O Si O O O O Si O Si O Si O O O O O O O O O O O O O O O Hf Hf O O O O O Hf Hf Hf Hf O O O O O O O Hf O Hf Hf O Hf O Hf Hf O O O O O Hf O O O O O O Hf O O O Hf O O Hf Hf O Hf O O Hf O Hf Hf O Hf O O O O O O Hf Hf O O O Rb Rb Bi O O Rb Rb O Bi Bi O Bi O", "tags": "1101111100111111100001001000011101100010000010000010101010100010111001111112221212212121112122112122222122211121121221121211111222122122111222111111111111111111", "positions_angstrom": [[9.944, 2.543, 11.56], [9.623, 7.636, 14.069], [5.498, 1.942, 7.977], [3.408, 8.893, 13.839], [5.733, 1.971, 11.966], [3.508, 8.051, 10.089], [2.535, 6.84, 9.606], [9.01, 4.951, 13.968], [8.62, 5.064, 6.878], [3.021, 6.167, 8.184], [3.107, 1.374, 12.468], [7.193, 4.201, 11.479], [4.885, 8.603, 10.755], [7.126, 2.762, 12.258], [3.334, 6.306, 13.3], [7.995, 4.01, 14.852], [5.187, 7.789, 12.111], [2.45, 4.68, 5.975], [6.457, 4.384, 8.207], [3.416, 8.642, 6.439], [3.221, 0.674, 7.617], [8.255, 5.706, 9.453], [1.993, 8.897, 7.235], [6.089, 3.212, 7.155], [7.361, 2.848, 13.843], [8.752, 9.887, 7.5], [2.376, 6.126, 6.669], [6.188, 8.374, 7.99], [5.011, 3.895, 6.152], [3.833, 1.764, 10.086], [2.223, 5.508, 12.434], [4.381, 1.199, 11.487], [9.232, 0.253, 6.2], [8.464, 5.101, 10.935], [9.66, 6.262, 13.264], [0.744, 7.982, 7.761], [3.233, 3.182, 7.97], [9.786, 8.64, 7.672], [1.087, 7.56, 9.308], [7.53, 5.58, 7.994], [8.826, 3.444, 6.779], [0.48, 1.343, 7.818], [0.002, 1.269, 6.258], [3.533, 9.895, 5.408], [2.491, 3.94, 12.718], [3.462, 3.5, 6.371], [7.404, 2.807, 6.308], [4.726, 8.61, 7.372], [8.807, 0.345, 8.819], [3.287, 2.171, 5.464], [5.452, 7.307, 14.656], [3.953, 1.818, 8.519], [8.449, 1.907, 11.778], [2.821, 0.724, 6.011], [0.976, 9.884, 15.035], [9.991, 2.781, 5.851], [0.744, 5.944, 12.918], [9.069, 2.975, 8.321], [4.332, 7.614, 13.557], [6.768, 6.92, 7.572], [9.789, 1.638, 8.878], [0.836, 6.633, 6.831], [2.08, 2.445, 13.231], [7.237, 9.408, 7.326], [4.736, 10.149, 11.232], [0.026, 1.73, 10.292], [2.391, 5.802, 10.833], [3.229, 7.18, 5.758], [1.272, 0.677, 5.497], [8.814, 6.388, 11.858], [8.666, 5.882, 16.711], [6.054, 8.504, 9.619], [3.202, 3.647, 18.916], [8.849, 5.347, 21.004], [6.548, 9.826, 19.661], [10.015, 5.388, 24.542], [1.958, 5.394, 24.582], [7.526, 3.646, 22.774], [2.168, 1.792, 19.208], [0.81, 0.139, 24.162], [1.295, 10.247, 19.658], [10.052, 3.638, 22.585], [1.959, 8.888, 24.582], [9.214, 8.897, 20.864], [4.76, 5.4, 24.523], [10.023, 0.288, 20.474], [3.39, 8.893, 23.047], [10.038, 3.491, 20.392], [2.255, 5.53, 19.063], [8.904, 7.014, 19.031], [4.761, 1.9, 24.525], [1.321, 7.509, 19.522], [10.052, 7.14, 22.586], [4.801, 7.145, 22.565], [0.776, 5.179, 20.366], [3.693, 6.994, 18.782], [8.643, 5.396, 23.07], [1.188, 5.469, 17.323], [8.642, 1.896, 23.069], [0.81, 7.141, 24.164], [7.528, 7.148, 22.774], [6.051, 0.148, 24.157], [4.76, 8.898, 24.521], [2.677, 8.949, 18.949], [0.812, 3.64, 24.164], [2.272, 0.14, 22.764], [4.8, 3.643, 22.569], [3.782, 0.278, 18.842], [2.246, 2.174, 14.772], [3.538, 5.449, 20.867], [6.052, 3.647, 24.157], [8.829, 1.904, 20.957], [1.696, 0.945, 17.297], [7.2, 5.398, 24.586], [6.003, 2.075, 20.208], [2.274, 3.643, 22.767], [10.015, 8.896, 24.541], [7.961, 8.847, 18.625], [8.995, 3.239, 15.9], [1.962, 1.89, 24.581], [6.097, 5.356, 20.969], [6.052, 7.148, 24.154], [6.445, 7.266, 19.178], [5.903, 4.4, 18.65], [4.885, 7.009, 20.44], [7.413, 5.474, 19.469], [3.537, 1.92, 20.896], [3.391, 1.893, 23.05], [7.202, 1.899, 24.592], [7.524, 0.15, 22.775], [4.87, 3.694, 20.309], [7.2, 8.899, 24.587], [3.39, 5.395, 23.049], [5.07, 0.355, 20.422], [2.272, 7.143, 22.762], [8.642, 8.899, 23.068], [7.251, 8.694, 16.808], [8.727, 4.005, 18.827], [3.874, 8.847, 20.784], [4.799, 0.146, 22.568], [10.02, 1.89, 24.538], [10.05, 0.136, 22.583], [10.177, 7.006, 20.512], [9.904, 4.442, 17.26], [10.039, 8.909, 17.173], [0.505, 3.053, 18.522], [9.758, 4.092, 11.112], [6.949, 1.975, 17.687], [1.148, 9.448, 12.18], [2.945, 10.448, 15.618], [0.849, 1.948, 20.729], [2.552, 8.742, 16.96], [3.758, 4.291, 15.885], [7.366, 9.272, 13.899], [9.062, 0.177, 18.68], [6.524, 6.604, 16.491], [10.234, 0.484, 16.692], [6.643, 4.664, 15.399], [0.691, 7.794, 15.878], [0.511, 2.23, 12.728]]}, "structure_after_r2SCAN": {"cell_angstrom": [10.5, 10.5, 30.0], "elements": "Si O O O O O Si O O O O O Si Si O Si O O O Si O O O Si O Si Si Si O O Si Si O Si Si Si O O O Si Si O Si O O Si O O O O O Si O Si O O O O Si O Si O Si O O O O O O O O O O O O O O O Hf Hf O O O O O Hf Hf Hf Hf O O O O O O O Hf O Hf Hf O Hf O Hf Hf O O O O O Hf O O O O O O Hf O O O Hf O O Hf Hf O Hf O O Hf O Hf Hf O Hf O O O O O O Hf Hf O O O Rb Rb Bi O O Rb Rb O Bi Bi O Bi O", "tags": "1101111100111111100001001000011101100010000010000010101010100010111001111112221212212121112122112122222122211121121221121211111222122122111222111111111111111111", "positions_angstrom": [[10.012, 2.602, 11.56], [9.596, 7.793, 13.931], [5.498, 1.942, 7.977], [3.376, 9.062, 13.872], [5.82, 2.013, 11.899], [3.519, 8.11, 10.043], [2.554, 6.877, 9.609], [8.972, 5.079, 13.893], [8.62, 5.064, 6.878], [3.021, 6.167, 8.184], [3.21, 1.508, 12.505], [7.26, 4.253, 11.421], [4.88, 8.666, 10.745], [7.172, 2.848, 12.254], [3.34, 6.46, 13.358], [7.9, 4.23, 14.806], [5.152, 7.895, 12.124], [2.45, 4.68, 5.975], [6.457, 4.384, 8.207], [3.416, 8.642, 6.439], [3.221, 0.674, 7.617], [8.292, 5.728, 9.412], [1.993, 8.897, 7.235], [6.089, 3.212, 7.155], [7.285, 3.024, 13.842], [8.752, 9.887, 7.5], [2.376, 6.126, 6.669], [6.188, 8.374, 7.99], [5.011, 3.895, 6.152], [3.844, 1.82, 10.085], [2.267, 5.629, 12.481], [4.432, 1.272, 11.482], [9.232, 0.253, 6.2], [8.539, 5.144, 10.895], [9.673, 6.379, 13.205], [0.744, 7.982, 7.761], [3.233, 3.182, 7.97], [9.786, 8.64, 7.672], [1.093, 7.564, 9.301], [7.53, 5.58, 7.994], [8.826, 3.444, 6.779], [0.48, 1.343, 7.818], [0.002, 1.269, 6.258], [3.533, 9.895, 5.408], [2.575, 4.068, 12.754], [3.462, 3.5, 6.371], [7.404, 2.807, 6.308], [4.726, 8.61, 7.372], [8.807, 0.345, 8.819], [3.287, 2.171, 5.464], [5.484, 7.546, 14.659], [3.953, 1.818, 8.519], [8.529, 1.992, 11.887], [2.821, 0.724, 6.011], [0.751, 10.103, 15.06], [9.991, 2.781, 5.851], [0.767, 6.025, 12.939], [9.069, 2.975, 8.321], [4.31, 7.798, 13.586], [6.768, 6.92, 7.572], [9.789, 1.638, 8.878], [0.836, 6.633, 6.831], [2.166, 2.572, 13.242], [7.237, 9.408, 7.326], [4.741, 10.222, 11.18], [0.012, 1.726, 10.295], [2.441, 5.884, 10.869], [3.229, 7.18, 5.758], [1.272, 0.677, 5.497], [8.902, 6.457, 11.758], [8.639, 6.287, 16.47], [6.056, 8.526, 9.612], [2.788, 3.957, 18.988], [8.406, 5.654, 21.056], [6.128, 10.216, 19.644], [9.572, 5.702, 24.598], [1.515, 5.707, 24.637], [7.083, 3.959, 22.829], [1.753, 2.101, 19.262], [0.367, 0.452, 24.218], [0.886, 10.578, 19.714], [9.61, 3.951, 22.64], [1.516, 9.201, 24.637], [8.763, 9.199, 20.873], [4.317, 5.713, 24.579], [9.613, 0.607, 20.529], [2.948, 9.206, 23.102], [9.605, 3.803, 20.432], [1.877, 5.855, 19.166], [8.503, 7.276, 19.015], [4.318, 2.213, 24.58], [0.914, 7.825, 19.635], [9.609, 7.453, 22.641], [4.358, 7.458, 22.62], [0.328, 5.485, 20.38], [3.302, 7.311, 18.878], [8.2, 5.709, 23.125], [0.915, 5.749, 17.38], [8.2, 2.209, 23.124], [0.368, 7.454, 24.219], [7.085, 7.461, 22.829], [5.608, 0.461, 24.212], [4.317, 9.211, 24.576], [2.267, 9.258, 19.04], [0.369, 3.953, 24.219], [1.829, 0.453, 22.819], [4.357, 3.956, 22.624], [3.373, 0.587, 18.9], [2.275, 2.329, 14.792], [3.106, 5.757, 20.942], [5.61, 3.96, 24.212], [8.403, 2.218, 20.979], [1.361, 1.222, 17.314], [6.757, 5.711, 24.642], [5.586, 2.394, 20.318], [1.832, 3.956, 22.822], [9.572, 9.21, 24.596], [7.557, 9.155, 18.724], [8.824, 3.51, 15.946], [1.519, 2.203, 24.637], [5.652, 5.651, 21.045], [5.61, 7.461, 24.209], [6.069, 7.622, 19.348], [5.49, 4.683, 18.717], [4.464, 7.327, 20.529], [6.962, 5.79, 19.551], [3.108, 2.229, 20.946], [2.949, 2.206, 23.105], [6.76, 2.212, 24.647], [7.082, 0.463, 22.83], [4.438, 3.991, 20.383], [6.757, 9.212, 24.643], [2.948, 5.708, 23.104], [4.648, 0.676, 20.486], [1.829, 7.456, 22.818], [8.2, 9.212, 23.123], [6.97, 8.967, 16.872], [8.349, 4.42, 18.812], [3.467, 9.172, 20.849], [4.356, 0.459, 22.624], [9.577, 2.203, 24.593], [9.608, 0.45, 22.638], [9.733, 7.302, 20.548], [9.63, 4.76, 17.309], [9.747, 9.151, 17.18], [0.091, 3.312, 18.561], [9.826, 4.129, 11.049], [6.674, 2.287, 17.843], [1.075, 9.508, 12.279], [2.676, 10.663, 15.729], [0.426, 2.273, 20.784], [2.197, 8.984, 17.065], [3.604, 4.52, 16.057], [7.404, 9.523, 14.016], [8.717, 0.454, 18.695], [6.488, 6.841, 16.45], [9.913, 0.704, 16.716], [6.556, 4.936, 15.304], [0.41, 7.984, 15.947], [0.623, 2.328, 12.687]]}, "run_times": ["melt and quench of 2 cells with the learned potential PET-MAD, 64 runs (160 atoms): 1,852 to 6,949 s each on 4 vCPUs (AMD EPYC, Intel Xeon).", "r²SCAN relaxation, 125 runs (160 atoms): 99 to 931 s each on 16 vCPUs (AMD EPYC, Intel Xeon).", "HSE06 single point, 3 runs (160 atoms): 389 to 431 s each on 16 vCPUs (AMD EPYC)."]}